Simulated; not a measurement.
{"formula": "RbVO(P2O7)", "space_group": "P2_1/c", "property": "point defect", "of": {"defect": "Rb vacancy"}, "method": {"name": "r²SCAN supercell at one k-point, searched from several starting structures in PBEsol, corrected for its size, and set against HSE06's band edges", "program": "VASP 6.6.1, with our DFT code for the band edges and the permittivity, and pydefect 0.10.1 for the correction"}, "notes": ["Charges from +1 to −1 were calculated, in a supercell of 96 atoms whose images lie 9.4 Å apart. There, at one mean-value k-point, away from Γ, VASP relaxed six defect structures with PBEsol, and then, with r²SCAN, the best at each charge that the defect held. A relaxation stops, often at its first step in the second functional, once it is predicted to gain under 4 meV more in the first or 8 meV in the second, and that gain is counted. One that runs out of steps may have up to 50 meV left. The size correction (after Kumagai and Oba) uses a static permittivity of 5.5 to 11.6 by axis.", "The remaining notes are on the crystal's structure and ground state.", "In our tests on thirteen oxides of pentavalent V, the gap in r²SCAN was from 13% narrower than the measured one to 30% wider, and more often wider."], "caution": "Some of these results are doubtful; see the notes after them.", "values": {"stable_charges": null, "transition_levels": null, "formation_energy_with_fermi_level_at_valence_band_top_eV": null, "formation_energy_with_fermi_level_in_mid_gap_eV": null}, "structure": {"cell": {"a": 4.694, "b": 9.078, "c": 16.617, "beta": 91.62}, "sites": [["Rb", "4e", 0.1487, 0.1654, 0.4187], ["V", "4e", 0.1033, 0.0851, 0.1656], ["P", "4e", 0.3515, 0.0879, 0.7416], ["P", "4e", 0.4077, 0.7043, 0.9002], ["O", "4e", 0.0356, 0.0229, 0.8981], ["O", "4e", 0.0958, -0.0185, 0.7415], ["O", "4e", 0.1615, 0.739, 0.3459], ["O", "4e", 0.2846, 0.253, 0.2554], ["O", "4e", 0.3501, 0.1825, 0.0922], ["O", "4e", 0.3201, 0.6427, 0.9781], ["O", "4e", 0.4141, 0.5335, 0.7003], ["O", "4e", 0.4647, 0.0686, 0.6516]], "relaxed_in": "r²SCAN", "starting_structure": "a measured one from the Crystallography Open Database"}, "ground_state": {"method": "r²SCAN", "program": "our DFT code", "energy_above_hull_meV_per_atom": 0, "magnetic_order": "none"}, "notes_on_the_results": {"notes": ["The band edges are HSE06's, by our DFT code, 3.5 eV apart. Aligned by the mean electrostatic potential, HSE06's valence-band top lies 0.79 eV below r²SCAN's, and its conduction-band bottom 0.54 eV above r²SCAN's, whose gap is 2.16 eV with the supercell's settings. Unless it is said below, a deep level stays put while those edges move, so its depth changes by that edge's shift.", "The defect's levels aren't settled, since at a charge of +1 the whole cell rearranged. Started from the same rearrangement, the perfect supercell gains nothing that matters in PBEsol, so the rearrangement is the defect's own, and reaches too far for this cell.", "The study goes on without counting those runs of the defect, so none of the numbers below is settled. That leaves no calculated state at a charge of +1, though one there may be stable. It may lie far lower, so any formation energy below may be far too high, and any charge beyond those that were calculated is a guess. As the Fermi level rises through the gap, the defect's charge goes from 0 to −1. (0/−1) lies 1.24 eV above the valence-band top and 2.25 eV below the conduction-band bottom: its hole traps itself on a single O (one with 1 P and 1 V neighbours). That comes from the closed shell's own orbital, counted from the band edge, which avoids the self-interaction that spreads such a carrier. This level moves with that edge, so HSE06's shift is no part of its depth.", "At a charge of −1, its 8 nearest O (at first 2.83 to 3.31 Å away) move about 0.05 Å outwards. At a charge of 0 the defect has the trapped hole. 67% of its orbital is on one O, with 22% in all on two more O nearby. The first O's bond to P, of 1.49 Å, lengthens by 0.06 Å, and its bond to V, of 2.19 Å, lengthens by 0.27 Å. The O moves 0.26 Å relative to those neighbours.", "Formation energy, not settled: 1.47 eV with the Fermi level in mid-gap (1.97 eV at the valence-band top and −0.28 eV at the conduction-band bottom), under the conditions of growth that favour the defect most, with a chemical potential, counted from the element at 0 K, of −4.05 eV for Rb, in equilibrium with O₂ gas at 1000 K and 1 bar and solid VP₂O₇ from Alexandria. Under the conditions that favour it least, it costs 0.59 eV more. Where the energy is below zero, the defect would form until it had moved the Fermi level.", "At a charge of 0 the defect can capture an electron from the conduction-band bottom, which frees 2.25 eV. Its luminescence isn't settled, since its levels aren't, so these numbers are only for information. The atoms then move, by 3.6 amu^½ Å in mass-weighted distance, and give 1.14 eV to phonons, so the emission peaks at 1.11 eV. Of that relaxation, 0.31 eV is the correction for the cell's size, mostly for the ions' polarisation beyond it. The motion and its forces are only those within the cell. By the forces that set off that motion, the phonons' mean energy is 83 meV, and so the Huang–Rhys factor is 14. That makes the band 0.72 eV wide at half its height in the cold, and 0.75 eV at 300 K. The two states' parabolas cross 0.27 eV up, which is the classical barrier to capture without light. Any error in HSE06's gap passes into these energies.", "At a charge of +1 at least one starting structure didn't settle, or rearranged the whole cell, and is left out.", "These further numbers aren't settled. A state at a charge of +1 isn't counted, since the whole cell rearranged. If it is counted, then by r²SCAN's own states, at +1, 0 and −1, without the trapped one, (+1/0) lies 0.01 eV above the valence-band top. A carrier in a wide orbital is counted from its band edge there, and moves with it from r²SCAN to HSE06. The energy of so spread a hole depends on the cell. At its one k-point, the perfect crystal's highest filled level lies 0.07 eV below the valence-band top.", "The remaining notes are on the crystal's structure and ground state.", "Learned potentials relaxed some other structures of this formula and put them higher, and DFT didn't calculate them, so one may still be lower."], "on_the_method": {"known_error": "This sort of defect wasn't checked systematically, but donors' levels deeper than 0.1 eV were 0.4 eV from measured ones on average, and anion vacancies' 0.6 eV; formation energies were 0.5 eV off for Schottky and Frenkel pairs, nearly all in halides, and a like calculation of neutral oxygen vacancies was 0.8 eV off."}}, "run_times": {"this_property": ["Our DFT code, r²SCAN single point (48 atoms, 16 k-points): 8 s on 16 vCPUs (AMD EPYC).", "Our DFT code, HSE06 single point (48 atoms, 20 k-points): 4.3 min on 32 vCPUs (Intel Xeon).", "Our DFT code, r²SCAN single point with band energies (48 atoms, 30 k-points, bands at 4 k-points): 14 s on 16 vCPUs (AMD EPYC).", "Our DFT code, r²SCAN DFPT Γ-point phonons, permittivity and Born charges with their ground state (48 atoms, 30 k-points, further k-points of its own for the field's response): 4.4 min on 16 vCPUs (AMD EPYC).", "pydefect, finite-size charge corrections, 17 runs: 2 to 5 s each on 4 vCPUs (AMD EPYC), summing to 50 s.", "Its runs, timed or not, include those on the perfect crystal, and any on an element, but not those behind its hull of competing phases."]}}